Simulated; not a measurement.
{"formula": "CoSn", "space_group": "P6_3/mmc", "property": "altermagnetism and spin splitting", "method": {"name": "r²SCAN", "program": "our DFT code", "known_error": "Its classing of a given order agreed with a second analysis for all 137 antiferromagnets in our tests, so it is as sure as the calculated order and structure."}, "notes": ["The values leave out spin–orbit coupling.", "The remaining notes are on the crystal's structure and ground state.", "r²SCAN puts the magnetic metals Cr, Fe and Co too low in energy beside many of their compounds, so one that has been made can seem unstable, most of all where that element is among its competing phases. r²SCAN puts grey tin, the reference for Sn, about 0.1 eV per atom too far below white tin, the metal (against the real difference in Mehl et al., arXiv:2010.07168). So a metal's formation energy can be about 0.1 eV too high for each Sn atom, as our fit to measured intermetallics also finds, with a wide scatter. That changes its energy above the hull only where elemental Sn is a competing phase.", "r²SCAN can give a metal moments that are too large, or that the real one lacks, and can choose the wrong order."], "caution": "The crystal's structure or ground state is in some doubt; see the notes after the results.", "structure": {"cell": {"a": 4.069, "c": 4.827}, "sites": [["Co", "2a", 0, 0, 0], ["Sn", "2c", "1/3", "2/3", 0.25]], "relaxed_in": "r²SCAN", "starting_structure": "a calculated one from the Alexandria database"}, "values": {"is_altermagnet": false, "largest_spin_moment_within_a_sphere_μB": 1.35, "best_other_order_less_best_altermagnet_meV_per_magnetic_atom": -285}, "ground_state": {"method": "r²SCAN", "program": "our DFT code", "energy_above_hull_meV_per_atom": 86, "magnetic_order": "antiferromagnetic", "kind_of_order_is_decided_in_this_method": false}, "repeats": [{"of": "an analysis of altermagnetism", "report": ["VASP calculated it again in r²SCAN, from its magnetic order and with no atom moved. The largest moment in an atom's sphere is 1.35 μB, where it was 1.35.", "Spin symmetry: it isn't an altermagnet, since a translation takes one spin's atoms to the other's, which makes the two spins' bands the same at every k-point. VASP made no search of its own for magnetic orders. It recalculated the best order that isn't an altermagnet and the ground state's best order that is one. Against the best order that isn't an altermagnet, that rival lies 288 meV per Co higher. That compares the best order of each sort on the structure and k-points of the search's rougher runs, and so leaves out what each gains by relaxing."], "run_times": {"this_calculation": ["VASP, r²SCAN single point, 3 runs (spin-polarised): from 3.4 min (4 atoms, 800 k-points) to 9.5 min (16 atoms, 24 k-points, light settings) on 4 vCPUs (AMD EPYC), summing to 18 min.", "VASP, r²SCAN single point, 3 runs (spin-polarised): from 2.1 min (4 atoms, 800 k-points) to 45 min (16 atoms, 288 k-points) on 16 vCPUs (AMD EPYC), summing to 73 min.", "Together these used 21 vCPU-hours."]}}], "notes_on_the_results": {"notes": ["In the calculated order, spins are parallel out to 2.41 Å, and opposed in 2/3 of the Co–Co pairs at 4.07 Å and in 2/3 at 4.73 Å. The real crystal's pattern can be another.", "It isn't an altermagnet, since a translation takes one spin's atoms to the other's, which makes the two spins' bands the same at every k-point. Of the orders that were searched, the best altermagnet lies 285 meV per Co higher. That compares the best order of each sort on the structure and k-points of the search's rougher runs, and so leaves out what each gains by relaxing.", "The remaining notes are on the crystal's structure and ground state.", "Another structure of this formula, one from the Materials Project in space group P6/mmm, lies 21 meV per atom below the crystal.", "The magnetic order is undecided, since the lowest states are too close to rank with confidence.", "In its magnetic order, a distortion shifts atoms by up to 0.03 Å, which is averaged out in the structure that is given."]}}